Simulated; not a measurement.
{"formula": "Cs3TiOF5", "space_group": "I4mm", "property": "electric field gradients and quadrupole couplings", "method": {"name": "r²SCAN", "program": "dft", "known_error": "In our tests on 74 crystals, 83 quadrupole couplings of various elements lay typically 10% from the measured ones, and within 25% four times in five, though small ones can be far off."}, "notes": ["The gradients are for atoms at rest. Vzz is the tensor's principal value of largest size. A coupling is the size of eQVzz/h, for the isotope's tabulated quadrupole moment Q (Stone, IAEA, INDC(NDS)-0833, 2021). A site's number counts its element's sites in the structure's order.", "The remaining notes are on the crystal's structure and ground state.", "In a wide-gap oxide of Ti, V, Nb, Ta, Mo or W, the gap in r²SCAN is typically 0 to 15% below the measured edge of absorption, by our tests."], "structure": {"cell": {"a": 6.687, "c": 9.525}, "sites": [["Cs", "2a", 0, 0, 0], ["Cs", "4b", 0, 0.5, 0.2444], ["Ti", "2a", 0, 0, 0.4866], ["O", "2a", 0, 0, 0.3078], ["F", "2a", 0, 0, 0.7076], ["F", "8c", 0.2033, 0.2033, 0.511]], "relaxed_in": "r²SCAN", "starting_structure": "a guess, made by putting other elements into another crystal's structure, and relaxing or resizing it with learned potentials"}, "values": {"sites": {"Cs1": {"Vzz_1e21_V_per_m2": -3.18, "asymmetry": 0.0, "isotope": "133Cs", "quadrupole_coupling_size_MHz": 0.263, "highest_NQR_line_MHz": 0.056}, "Cs2": {"Vzz_1e21_V_per_m2": 2.79, "asymmetry": 0.23, "isotope": "133Cs", "quadrupole_coupling_size_MHz": 0.232, "highest_NQR_line_MHz": 0.049}, "Ti": {"Vzz_1e21_V_per_m2": -6.97, "asymmetry": 0.0, "Vzz_axis": "along c (towards a neighbouring O)", "isotope": "49Ti", "quadrupole_coupling_size_MHz": 41.6, "highest_NQR_line_MHz": 8.92}, "O": {"Vzz_1e21_V_per_m2": -3.01, "asymmetry": 0.0, "isotope": "17O", "quadrupole_coupling_size_MHz": 1.86, "highest_NQR_line_MHz": 0.559}, "F1": {"Vzz_1e21_V_per_m2": 1.95, "asymmetry": 0.0}, "F2": {"Vzz_1e21_V_per_m2": 4.05, "asymmetry": 0.64}}}, "ground_state": {"method": "r²SCAN", "program": "dft", "energy_above_hull_meV_per_atom": 0, "magnetic_order": "none"}, "run_times": {"this_property": ["r²SCAN single point with electric field gradients (10 atoms, 200 k-points): 16 s on 4 vCPUs (Intel Xeon)."]}}